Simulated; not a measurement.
{"formula": "SrCa3Au", "space_group": "P2_1/m", "property": "Mössbauer parameters", "of": {"nucleus": "197Au"}, "method": {"name": "r²SCAN", "program": "dft", "known_error": "Those of linear gold(I) were 11 to 38% too small, and those of square-planar gold(III) up to 1.9 mm/s off, most of all where the measured one is near zero."}, "notes": ["Spin–orbit coupling is left out, which can move the gradients at and beside Au. In our tests it moved some heavy elements' by next to nothing, and Bi's in Bi₂Se₃ by over half.", "The line was fitted to shifts from −1.47 to +2.45 mm/s, so one outside that range may be further off."], "caution": "The crystal's structure or ground state is in some doubt; see the notes after the results.", "values": {"sites": {"Au": {"isomer_shift_mm_per_s": null, "quadrupole_splitting_mm_per_s": -1.65, "Vzz_1e21_V_per_m2": -15.5, "asymmetry": 0.12, "Vzz_axis": "along a"}}}, "structure": {"cell": {"a": 6.023, "b": 8.337, "c": 7.85, "beta": 99.39}, "sites": [["Sr", "2e", 0.0274, 0.25, 0.082], ["Ca", "2e", 0.9211, 0.25, 0.5605], ["Ca", "4f", 0.4624, 0.0209, 0.7457], ["Au", "2e", 0.386, 0.25, 0.4506]], "relaxed_in": "r²SCAN", "starting_structure": "a calculated one from the Alexandria database"}, "ground_state": {"method": "r²SCAN", "program": "dft", "energy_above_hull_meV_per_atom": 50, "magnetic_order": null}, "notes_on_the_results": {"notes": ["The parameters are for atoms at rest. Velocities are for the γ ray of 77.3 keV. The splitting has the sign of eQVzz, for the ground level's tabulated quadrupole moment Q of +547 mb (Stone, IAEA, INDC(NDS)-0833, 2021).", "At Au the isomer shift comes out as +7.64 mm/s.", "By Löwdin's projections in the DFT code, Au's d orbitals hold 9.67 electrons, and dxy + dx²−y² − (dxz + dyz)/2 − dz² is 0.00, with z along the axis of Vzz. These counts move charge from anions to cations, so they compare only between sites with like neighbours, and to about 0.03 electron. A positive imbalance makes Vzz more positive, but uneven p orbitals, which aren't counted, often outweigh it.", "The isomer shift is against a source in Pt, from the density at the nucleus by a straight line that is fitted to the measured shifts of 12 sites. It misses those by nearly a fifth of their range, so the shift isn't given as a value.", "The remaining notes are on the crystal's structure and ground state.", "Another structure of this formula, one from Alexandria in space group Cm, lies 17 meV per atom below the crystal."]}, "run_times": {"this_property": ["r²SCAN single point with electric field gradients (10 atoms, 1,056 k-points): 1.9 min on 16 vCPUs (Intel Xeon).", "r²SCAN single point with electric field gradients on a coarser k-mesh as a check (10 atoms, 504 k-points): 3.6 min on 4 vCPUs (Intel Xeon).", "r²SCAN single point (10 atoms, 240 k-points): 31 s on 16 vCPUs (Intel Xeon).", "Together these used 53 vCPU-minutes."]}}